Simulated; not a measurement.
{"material": "amorphous Be₀.₇Hf₀.₃O₁.₃ on GaN", "family": "amorphous insulators on GaN and silicon carbide", "design": {"channel": "GaN", "host": "Be", "guest": "Hf", "share": 0.3, "nitrogen": 0}, "what": "one periodic stack of amorphous Be₀.₇Hf₀.₃O₁.₃ and GaN(0001), with two interfaces", "formula": "Be40Ga120Hf17H18N120O83", "method": "Quenched from the melt with the learned potential PET-MAD, and partly relaxed in r²SCAN with the channel's inner planes held. The barriers use this stack's line-up, HSE06 edges for the channel, and dielectric-dependent PBE0 edges for the vibrating glass. The channel is two mirrored halves, whose backs are capped with hydrogen and face each other across a gap.", "check_against_measurements": {"summary": "Barriers for holes were compared with 18 photoemission values from three groups, mostly of simple oxides on GaN. A change of insulator within one group's values was 0.63 eV off, against 1.03 eV for predicting no change, but among the metal oxides alone it was hardly better than predicting no change. Barriers for electrons failed the same check (1.6 eV off, no better than no change), and oxynitrides, the interface's own dipole and the other properties are unchecked.", "properties": {"barrier for holes": {"bar": "missed, with an error in a change of 0.63 eV, where 0.5 was allowed and predicting no change gives 1.03", "least_change_taken_as_resolved": "0.65 eV"}}, "failed": {"barrier for electrons": "an error in a change of 1.63 eV, against a bar of 0.50 and 1.60 for predicting no change"}}, "known_limit": "Against 12 measured cases on GaN and SiC, ten of this method's conduction edges were within about 0.8 eV, as often high as low. MgO's was about 3 eV too low, and that of an oxide of Al and Ti 1.5 eV too high. So a change in the barrier for electrons between insulators was no better than predicting none.", "caveats": ["By our own rule, a cell is partly crystallised if its cations' strongest Bragg peak is over half a perfect crystal's. Glassy ones have 0.15 to 0.4 of it, and some lie between.", "The hybrid's gaps of these glasses can miss those of real films by about 2 eV either way. Silica's is 9.9 eV against a measured 8.9 (Afanas'ev and Stesmans, 2000), and MgO's barriers on GaN are 2.3 eV for holes and 0.1 for electrons, against a measured 1.2 and 2.8 (Supardan and colleagues, 2019)."], "quench_ps": 14.1, "partly_crystallised": false, "strongest_bragg_peak_of_the_cations": 0.181, "barriers_ev": {"electrons": 1.953, "holes": 2.004}, "r2scan_gap_at_one_k_point_ev": 2.238, "largest_force_left_ev_angstrom": 0.275, "structure_from_learned_potential": {"lattice_angstrom": [[9.567, 5.524, 0.0], [-9.567, 5.524, 0.0], [0.0, 0.0, 44.949]], "sites_fractional": [["Ga", 0.9924, 0.4981, 0.6258], ["Ga", 0.1713, 0.8318, 0.6246], ["Ga", 0.992, 0.9915, 0.6212], ["Ga", 0.1599, 0.3301, 0.6211], ["Ga", 0.3237, 0.6598, 0.6264], ["Ga", 0.3292, 0.163, 0.623], ["Ga", 0.4989, 0.4928, 0.6244], ["Ga", 0.656, 0.8275, 0.6214], ["Ga", 0.498, 0.0027, 0.6246], ["Ga", 0.6692, 0.3343, 0.6257], ["Ga", 0.8288, 0.6652, 0.6246], ["Ga", 0.832, 0.1599, 0.6253], ["N", 0.1613, 0.6607, 0.6104], ["N", 0.3289, 0.9991, 0.6089], ["N", 0.16, 0.1618, 0.6092], ["N", 0.3328, 0.4978, 0.6111], ["N", 0.4875, 0.8279, 0.6104], ["N", 0.499, 0.3267, 0.6099], ["N", 0.6604, 0.6618, 0.6094], ["N", 0.827, 0.9945, 0.6084], ["N", 0.6697, 0.1672, 0.6112], ["N", 0.8319, 0.5018, 0.6095], ["N", 0.0008, 0.828, 0.6104], ["N", 0.9917, 0.3315, 0.6099], ["Ga", 0.1659, 0.6654, 0.567], ["Ga", 0.3326, 0.9997, 0.5662], ["Ga", 0.1662, 0.1659, 0.5659], ["Ga", 0.3344, 0.501, 0.5668], ["Ga", 0.4972, 0.8326, 0.5668], ["Ga", 0.5006, 0.3325, 0.5666], ["Ga", 0.6662, 0.6658, 0.5662], ["Ga", 0.8326, 0.0001, 0.5657], ["Ga", 0.6675, 0.1673, 0.5673], ["Ga", 0.8336, 0.5003, 0.5667], ["Ga", 0.0004, 0.8315, 0.5666], ["Ga", 0.9976, 0.3333, 0.5665], ["N", 0.0, 0.5, 0.5522], ["N", 0.1667, 0.8333, 0.5522], ["N", 0.0, 0.0, 0.5522], ["N", 0.1667, 0.3333, 0.5522], ["N", 0.3333, 0.6667, 0.5522], ["N", 0.3333, 0.1667, 0.5522], ["N", 0.5, 0.5, 0.5522], ["N", 0.6667, 0.8333, 0.5522], ["N", 0.5, 0.0, 0.5522], ["N", 0.6667, 0.3333, 0.5522], ["N", 0.8333, 0.6667, 0.5522], ["N", 0.8333, 0.1667, 0.5522], ["Ga", 0.0, 0.5, 0.5086], ["Ga", 0.1667, 0.8333, 0.5086], ["Ga", 0.0, 0.0, 0.5086], ["Ga", 0.1667, 0.3333, 0.5086], ["Ga", 0.3333, 0.6667, 0.5086], ["Ga", 0.3333, 0.1667, 0.5086], ["Ga", 0.5, 0.5, 0.5086], ["Ga", 0.6667, 0.8333, 0.5086], ["Ga", 0.5, 0.0, 0.5086], ["Ga", 0.6667, 0.3333, 0.5086], ["Ga", 0.8333, 0.6667, 0.5086], ["Ga", 0.8333, 0.1667, 0.5086], ["N", 0.1667, 0.6667, 0.4944], ["N", 0.3333, 1.0, 0.4944], ["N", 0.1667, 0.1667, 0.4944], ["N", 0.3333, 0.5, 0.4944], ["N", 0.5, 0.8333, 0.4944], ["N", 0.5, 0.3333, 0.4944], ["N", 0.6667, 0.6667, 0.4944], ["N", 0.8333, 1.0, 0.4944], ["N", 0.6667, 0.1667, 0.4944], ["N", 0.8333, 0.5, 0.4944], ["N", 0.0, 0.8333, 0.4944], ["N", 1.0, 0.3333, 0.4944], ["Ga", 0.1667, 0.6667, 0.4509], ["Ga", 0.3333, 1.0, 0.4509], ["Ga", 0.1667, 0.1667, 0.4509], ["Ga", 0.3333, 0.5, 0.4509], ["Ga", 0.5, 0.8333, 0.4509], ["Ga", 0.5, 0.3333, 0.4509], ["Ga", 0.6667, 0.6667, 0.4509], ["Ga", 0.8333, 1.0, 0.4509], ["Ga", 0.6667, 0.1667, 0.4509], ["Ga", 0.8333, 0.5, 0.4509], ["Ga", 0.0, 0.8333, 0.4509], ["Ga", 1.0, 0.3333, 0.4509], ["N", 0.0, 0.5, 0.4366], ["N", 0.1667, 0.8333, 0.4366], ["N", 0.0, 0.0, 0.4366], ["N", 0.1667, 0.3333, 0.4366], ["N", 0.3333, 0.6667, 0.4366], ["N", 0.3333, 0.1667, 0.4366], ["N", 0.5, 0.5, 0.4366], ["N", 0.6667, 0.8333, 0.4366], ["N", 0.5, 0.0, 0.4366], ["N", 0.6667, 0.3333, 0.4366], ["N", 0.8333, 0.6667, 0.4366], ["N", 0.8333, 0.1667, 0.4366], ["Ga", 0.0, 0.5, 0.3931], ["Ga", 0.1667, 0.8333, 0.3931], ["Ga", 0.0, 0.0, 0.3931], ["Ga", 0.1667, 0.3333, 0.3931], ["Ga", 0.3333, 0.6667, 0.3931], ["Ga", 0.3333, 0.1667, 0.3931], ["Ga", 0.5, 0.5, 0.3931], ["Ga", 0.6667, 0.8333, 0.3931], ["Ga", 0.5, 0.0, 0.3931], ["Ga", 0.6667, 0.3333, 0.3931], ["Ga", 0.8333, 0.6667, 0.3931], ["Ga", 0.8333, 0.1667, 0.3931], ["N", 0.1667, 0.6667, 0.3788], ["N", 0.3333, 1.0, 0.3788], ["N", 0.1667, 0.1667, 0.3788], ["N", 0.3333, 0.5, 0.3788], ["N", 0.5, 0.8333, 0.3788], ["N", 0.5, 0.3333, 0.3788], ["N", 0.6667, 0.6667, 0.3788], ["N", 0.8333, 1.0, 0.3788], ["N", 0.6667, 0.1667, 0.3788], ["N", 0.8333, 0.5, 0.3788], ["N", 0.0, 0.8333, 0.3788], ["N", 1.0, 0.3333, 0.3788], ["H", 0.3333, 1.0, 0.3562], ["H", 0.1667, 0.1667, 0.3562], ["H", 0.3333, 0.5, 0.3562], ["H", 0.5, 0.8333, 0.3562], ["H", 0.6667, 0.6667, 0.3562], ["H", 0.6667, 0.1667, 0.3562], ["H", 0.8333, 0.5, 0.3562], ["H", 0.0, 0.8333, 0.3562], ["H", 1.0, 0.3333, 0.3562], ["Ga", 0.9986, 0.5043, 0.0011], ["Ga", 0.1764, 0.839, 0.9962], ["Ga", 0.0046, 0.9994, 0.9988], ["Ga", 0.169, 0.334, 0.0022], ["Ga", 0.3326, 0.6668, 0.0004], ["Ga", 0.3368, 0.168, 0.0033], ["Ga", 0.501, 0.5036, 0.0018], ["Ga", 0.665, 0.8298, 0.9991], ["Ga", 0.5051, 0.0024, 0.9991], ["Ga", 0.6711, 0.3359, 0.9985], ["Ga", 0.8344, 0.6716, 0.9984], ["Ga", 0.8403, 0.1683, 0.0029], ["N", 0.1686, 0.6713, 0.0138], ["N", 0.3379, 0.0006, 0.0141], ["N", 0.1676, 0.1652, 0.0156], ["N", 0.3332, 0.5016, 0.0156], ["N", 0.5011, 0.8348, 0.0138], ["N", 0.5049, 0.3374, 0.0145], ["N", 0.6685, 0.6678, 0.0147], ["N", 0.8343, 0.9947, 0.014], ["N", 0.6709, 0.169, 0.0141], ["N", 0.8326, 0.5044, 0.0145], ["N", 0.007, 0.8343, 0.0122], ["N", 0.0042, 0.3396, 0.015], ["Ga", 0.1673, 0.668, 0.0572], ["Ga", 0.3334, 0.9986, 0.0575], ["Ga", 0.166, 0.1658, 0.0584], ["Ga", 0.3334, 0.5006, 0.0584], ["Ga", 0.5006, 0.8339, 0.0573], ["Ga", 0.5016, 0.3344, 0.0579], ["Ga", 0.6676, 0.6672, 0.0578], ["Ga", 0.8333, 0.9981, 0.0575], ["Ga", 0.6666, 0.1671, 0.0575], ["Ga", 0.8326, 0.5005, 0.0575], ["Ga", 0.0014, 0.8331, 0.0565], ["Ga", 0.0009, 0.3349, 0.0583], ["N", 0.0, 0.5, 0.072], ["N", 0.1667, 0.8333, 0.072], ["N", 0.0, 0.0, 0.072], ["N", 0.1667, 0.3333, 0.072], ["N", 0.3333, 0.6667, 0.072], ["N", 0.3333, 0.1667, 0.072], ["N", 0.5, 0.5, 0.072], ["N", 0.6667, 0.8333, 0.072], ["N", 0.5, 0.0, 0.072], ["N", 0.6667, 0.3333, 0.072], ["N", 0.8333, 0.6667, 0.072], ["N", 0.8333, 0.1667, 0.072], ["Ga", 0.0, 0.5, 0.1156], ["Ga", 0.1667, 0.8333, 0.1156], ["Ga", 0.0, 0.0, 0.1156], ["Ga", 0.1667, 0.3333, 0.1156], ["Ga", 0.3333, 0.6667, 0.1156], ["Ga", 0.3333, 0.1667, 0.1156], ["Ga", 0.5, 0.5, 0.1156], ["Ga", 0.6667, 0.8333, 0.1156], ["Ga", 0.5, 0.0, 0.1156], ["Ga", 0.6667, 0.3333, 0.1156], ["Ga", 0.8333, 0.6667, 0.1156], ["Ga", 0.8333, 0.1667, 0.1156], ["N", 0.1667, 0.6667, 0.1298], ["N", 0.3333, 1.0, 0.1298], ["N", 0.1667, 0.1667, 0.1298], ["N", 0.3333, 0.5, 0.1298], ["N", 0.5, 0.8333, 0.1298], ["N", 0.5, 0.3333, 0.1298], ["N", 0.6667, 0.6667, 0.1298], ["N", 0.8333, 1.0, 0.1298], ["N", 0.6667, 0.1667, 0.1298], ["N", 0.8333, 0.5, 0.1298], ["N", 0.0, 0.8333, 0.1298], ["N", 1.0, 0.3333, 0.1298], ["Ga", 0.1667, 0.6667, 0.1733], ["Ga", 0.3333, 1.0, 0.1733], ["Ga", 0.1667, 0.1667, 0.1733], ["Ga", 0.3333, 0.5, 0.1733], ["Ga", 0.5, 0.8333, 0.1733], ["Ga", 0.5, 0.3333, 0.1733], ["Ga", 0.6667, 0.6667, 0.1733], ["Ga", 0.8333, 1.0, 0.1733], ["Ga", 0.6667, 0.1667, 0.1733], ["Ga", 0.8333, 0.5, 0.1733], ["Ga", 0.0, 0.8333, 0.1733], ["Ga", 1.0, 0.3333, 0.1733], ["N", 0.0, 0.5, 0.1876], ["N", 0.1667, 0.8333, 0.1876], ["N", 0.0, 0.0, 0.1876], ["N", 0.1667, 0.3333, 0.1876], ["N", 0.3333, 0.6667, 0.1876], ["N", 0.3333, 0.1667, 0.1876], ["N", 0.5, 0.5, 0.1876], ["N", 0.6667, 0.8333, 0.1876], ["N", 0.5, 0.0, 0.1876], ["N", 0.6667, 0.3333, 0.1876], ["N", 0.8333, 0.6667, 0.1876], ["N", 0.8333, 0.1667, 0.1876], ["Ga", 0.0, 0.5, 0.2311], ["Ga", 0.1667, 0.8333, 0.2311], ["Ga", 0.0, 0.0, 0.2311], ["Ga", 0.1667, 0.3333, 0.2311], ["Ga", 0.3333, 0.6667, 0.2311], ["Ga", 0.3333, 0.1667, 0.2311], ["Ga", 0.5, 0.5, 0.2311], ["Ga", 0.6667, 0.8333, 0.2311], ["Ga", 0.5, 0.0, 0.2311], ["Ga", 0.6667, 0.3333, 0.2311], ["Ga", 0.8333, 0.6667, 0.2311], ["Ga", 0.8333, 0.1667, 0.2311], ["N", 0.1667, 0.6667, 0.2454], ["N", 0.3333, 1.0, 0.2454], ["N", 0.1667, 0.1667, 0.2454], ["N", 0.3333, 0.5, 0.2454], ["N", 0.5, 0.8333, 0.2454], ["N", 0.5, 0.3333, 0.2454], ["N", 0.6667, 0.6667, 0.2454], ["N", 0.8333, 1.0, 0.2454], ["N", 0.6667, 0.1667, 0.2454], ["N", 0.8333, 0.5, 0.2454], ["N", 0.0, 0.8333, 0.2454], ["N", 1.0, 0.3333, 0.2454], ["H", 0.3333, 1.0, 0.2681], ["H", 0.1667, 0.1667, 0.2681], ["H", 0.3333, 0.5, 0.2681], ["H", 0.5, 0.8333, 0.2681], ["H", 0.6667, 0.6667, 0.2681], ["H", 0.6667, 0.1667, 0.2681], ["H", 0.8333, 0.5, 0.2681], ["H", 0.0, 0.8333, 0.2681], ["H", 1.0, 0.3333, 0.2681], ["O", 0.5674, 0.0629, 0.8023], ["O", 0.0181, 0.177, 0.9156], ["Be", 0.0077, 0.3139, 0.7851], ["Be", 0.0119, 0.2063, 0.6778], ["Be", 0.2423, 0.823, 0.7904], ["O", 0.7582, 0.4677, 0.8133], ["O", 0.2733, 0.1949, 0.7688], ["O", 0.5007, 0.6385, 0.7045], ["O", 0.9388, 0.0497, 0.8645], ["O", 0.3272, 0.9669, 0.7737], ["Hf", 0.0341, 0.0736, 0.7791], ["O", 0.0704, 0.1671, 0.7064], ["Hf", 0.5965, 0.8182, 0.8475], ["O", 0.072, 0.2638, 0.7598], ["O", 0.8729, 0.584, 0.7499], ["O", 0.6614, 0.8509, 0.6616], ["O", 0.2963, 0.772, 0.8167], ["O", 0.0135, 0.8399, 0.7032], ["O", 0.7964, 0.3594, 0.7175], ["O", 0.0751, 0.6112, 0.8548], ["O", 0.7194, 0.7737, 0.8696], ["Hf", 0.0475, 0.7506, 0.739], ["O", 0.2863, 0.0813, 0.7235], ["O", 0.4114, 0.8674, 0.7086], ["O", 0.5897, 0.134, 0.9076], ["Be", 0.4882, 0.0657, 0.775], ["Be", 0.2479, 0.0346, 0.7583], ["O", 0.8763, 0.1647, 0.9631], ["O", 0.6758, 0.5622, 0.9127], ["Hf", 0.9366, 0.8622, 0.8589], ["Be", 0.681, 0.5085, 0.677], ["O", 0.785, 0.8577, 0.7041], ["Be", 0.6296, 0.762, 0.69], ["O", 0.6061, 0.8713, 0.7397], ["O", 0.3302, 0.198, 0.8574], ["Hf", 0.8196, 0.5208, 0.9343], ["Hf", 0.3424, 0.3327, 0.9404], ["O", 0.7439, 0.016, 0.8253], ["Be", 0.737, 0.2704, 0.7477], ["O", 0.3141, 0.3752, 0.8981], ["O", 0.7976, 0.6669, 0.6651], ["Be", 0.8796, 0.8036, 0.6842], ["Be", 0.1775, 0.4631, 0.6787], ["O", 0.1398, 0.903, 0.8585], ["Be", 0.9515, 0.6009, 0.8758], ["O", 0.8402, 0.9891, 0.7619], ["O", 0.2214, 0.8542, 0.9546], ["Hf", 0.1626, 0.6607, 0.9347], ["Be", 0.6221, 0.4293, 0.8921], ["O", 0.2868, 0.7275, 0.8965], ["Be", 0.1613, 0.3302, 0.8279], ["O", 0.2964, 0.4029, 0.8069], ["O", 0.7664, 0.4241, 0.891], ["Be", 0.8126, 0.9673, 0.6728], ["O", 0.3279, 0.6572, 0.9589], ["Be", 0.3772, 0.2916, 0.8847], ["O", 0.0008, 0.6468, 0.9088], ["Be", 0.5417, 0.959, 0.7268], ["O", 0.4082, 0.6437, 0.8489], ["Be", 0.4685, 0.6622, 0.9478], ["O", 0.4716, 0.2862, 0.9104], ["Be", 0.7313, 0.4525, 0.7325], ["O", 0.6558, 0.3479, 0.7612], ["Hf", 0.3343, 0.6589, 0.719], ["O", 0.1333, 0.3292, 0.6615], ["Be", 0.3973, 0.3193, 0.6797], ["Hf", 0.6577, 0.9637, 0.7817], ["O", 0.4663, 0.5078, 0.9609], ["O", 0.6983, 0.3487, 0.9582], ["O", 0.2669, 0.6203, 0.6681], ["O", 0.9508, 0.9526, 0.8161], ["Be", 0.0084, 0.3116, 0.9099], ["O", 0.7138, 0.3893, 0.6648], ["Be", 0.735, 0.2709, 0.8863], ["Be", 0.0878, 0.4953, 0.8402], ["O", 0.0947, 0.7109, 0.7805], ["O", 0.6619, 0.515, 0.7118], ["O", 0.1303, 0.4689, 0.9139], ["Be", 0.118, 0.3049, 0.728], ["Hf", 0.1424, 0.0428, 0.6924], ["O", 0.0209, 0.2105, 0.8131], ["Be", 0.8382, 0.4095, 0.6852], ["O", 0.5273, 0.0262, 0.9578], ["O", 0.4804, 0.3103, 0.8065], ["Hf", 0.33, 0.6066, 0.8042], ["O", 0.9947, 0.5402, 0.9608], ["Be", 0.3667, 0.9131, 0.6794], ["O", 0.483, 0.0289, 0.6631], ["Be", 0.0629, 0.9859, 0.9271], ["Hf", 0.2644, 0.8139, 0.8598], ["Be", 0.1352, 0.6627, 0.6791], ["O", 0.2065, 0.826, 0.6656], ["O", 0.1679, 0.2991, 0.9617], ["O", 0.5092, 0.9311, 0.8578], ["O", 0.8609, 0.129, 0.6662], ["Hf", 0.7204, 0.1002, 0.9334], ["O", 0.8646, 0.6513, 0.8558], ["Hf", 0.9192, 0.5088, 0.787], ["Be", 0.9092, 0.0435, 0.8981], ["O", 0.5997, 0.0869, 0.7489], ["Be", 0.2507, 0.0503, 0.8765], ["O", 0.3339, 0.6403, 0.7621], ["O", 0.994, 0.5111, 0.6683], ["O", 0.1599, 0.421, 0.8536], ["Be", 0.4683, 0.3014, 0.8407], ["O", 0.8689, 0.3152, 0.7738], ["O", 0.5501, 0.7741, 0.8021], ["O", 0.2112, 0.0621, 0.9121], ["Be", 0.7568, 0.9013, 0.7342], ["O", 0.1854, 0.4492, 0.7127], ["O", 0.8212, 0.6825, 0.9572], ["Be", 0.3371, 0.2324, 0.7355], ["O", 0.6258, 0.788, 0.9587], ["O", 0.2984, 0.1748, 0.6643], ["O", 0.0853, 0.4781, 0.8044], ["Be", 0.0204, 0.1645, 0.95], ["Be", 0.6371, 0.0838, 0.8336], ["O", 0.3619, 0.182, 0.9622], ["O", 0.1476, 0.6771, 0.715], ["O", 0.5113, 0.4565, 0.6646], ["Be", 0.731, 0.5156, 0.845], ["Be", 0.6261, 0.369, 0.7932], ["O", 0.9323, 0.8908, 0.9062], ["O", 0.4913, 0.6621, 0.9123], ["Hf", 0.4013, 0.0767, 0.9294], ["O", 0.578, 0.43, 0.8583], ["O", 0.3883, 0.3499, 0.7134], ["O", 0.3661, 0.005, 0.8838], ["Be", 0.9118, 0.0711, 0.8324], ["O", 0.85, 0.2596, 0.9055], ["O", 0.0813, 0.9391, 0.7593], ["Be", 0.5184, 0.5053, 0.7089], ["Hf", 0.3062, 0.5476, 0.8884], ["O", 0.0198, 0.0203, 0.9581], ["O", 0.7448, 0.9638, 0.9106], ["Be", 0.3518, 0.3077, 0.7939], ["Be", 0.5307, 0.0695, 0.8757], ["O", 0.6548, 0.1926, 0.8562], ["Hf", 0.7153, 0.7563, 0.9206], ["O", 0.961, 0.962, 0.6628]]}, "structure_after_r2scan": {"lattice_angstrom": [[9.567, 5.524, 0.0], [-9.567, 5.524, 0.0], [0.0, 0.0, 44.949]], "sites_fractional": [["Ga", 0.9912, 0.4987, 0.6259], ["Ga", 0.1702, 0.8313, 0.6246], ["Ga", 0.9914, 0.9919, 0.6213], ["Ga", 0.1593, 0.3307, 0.6213], ["Ga", 0.3223, 0.6595, 0.6265], ["Ga", 0.3283, 0.1638, 0.6231], ["Ga", 0.4981, 0.494, 0.6244], ["Ga", 0.6548, 0.8277, 0.6221], ["Ga", 0.4968, 0.0031, 0.6252], ["Ga", 0.6681, 0.3347, 0.6259], ["Ga", 0.8284, 0.6657, 0.6249], ["Ga", 0.8314, 0.1601, 0.6253], ["N", 0.1604, 0.6606, 0.6103], ["N", 0.3282, 0.9996, 0.6092], ["N", 0.1592, 0.1625, 0.6093], ["N", 0.3318, 0.4981, 0.611], ["N", 0.4868, 0.8283, 0.6108], ["N", 0.4981, 0.3278, 0.6101], ["N", 0.6602, 0.6628, 0.6097], ["N", 0.8259, 0.9943, 0.6086], ["N", 0.6687, 0.1675, 0.6114], ["N", 0.8305, 0.502, 0.6096], ["N", 0.9999, 0.8283, 0.6105], ["N", 0.9912, 0.3319, 0.6101], ["Ga", 0.1657, 0.6655, 0.5669], ["Ga", 0.3326, 0.9998, 0.5663], ["Ga", 0.1661, 0.1661, 0.5659], ["Ga", 0.3343, 0.5011, 0.5668], ["Ga", 0.4971, 0.8325, 0.567], ["Ga", 0.5006, 0.3326, 0.5667], ["Ga", 0.6662, 0.666, 0.5664], ["Ga", 0.8323, 0.0, 0.5658], ["Ga", 0.6673, 0.1673, 0.5674], ["Ga", 0.8334, 0.5004, 0.5668], ["Ga", 0.0003, 0.8316, 0.5666], ["Ga", 0.9975, 0.3335, 0.5666], ["N", 0.0, 0.5, 0.5522], ["N", 0.1667, 0.8333, 0.5522], ["N", 0.0, 0.0, 0.5522], ["N", 0.1667, 0.3333, 0.5522], ["N", 0.3333, 0.6667, 0.5522], ["N", 0.3333, 0.1667, 0.5522], ["N", 0.5, 0.5, 0.5522], ["N", 0.6667, 0.8333, 0.5522], ["N", 0.5, 0.0, 0.5522], ["N", 0.6667, 0.3333, 0.5522], ["N", 0.8333, 0.6667, 0.5522], ["N", 0.8333, 0.1667, 0.5522], ["Ga", 0.0, 0.5, 0.5086], ["Ga", 0.1667, 0.8333, 0.5086], ["Ga", 0.0, 0.0, 0.5086], ["Ga", 0.1667, 0.3333, 0.5086], ["Ga", 0.3333, 0.6667, 0.5086], ["Ga", 0.3333, 0.1667, 0.5086], ["Ga", 0.5, 0.5, 0.5086], ["Ga", 0.6667, 0.8333, 0.5086], ["Ga", 0.5, 0.0, 0.5086], ["Ga", 0.6667, 0.3333, 0.5086], ["Ga", 0.8333, 0.6667, 0.5086], ["Ga", 0.8333, 0.1667, 0.5086], ["N", 0.1667, 0.6667, 0.4944], ["N", 0.3333, 1.0, 0.4944], ["N", 0.1667, 0.1667, 0.4944], ["N", 0.3333, 0.5, 0.4944], ["N", 0.5, 0.8333, 0.4944], ["N", 0.5, 0.3333, 0.4944], ["N", 0.6667, 0.6667, 0.4944], ["N", 0.8333, 1.0, 0.4944], ["N", 0.6667, 0.1667, 0.4944], ["N", 0.8333, 0.5, 0.4944], ["N", 0.0, 0.8333, 0.4944], ["N", 1.0, 0.3333, 0.4944], ["Ga", 0.1667, 0.6667, 0.4509], ["Ga", 0.3333, 1.0, 0.4509], ["Ga", 0.1667, 0.1667, 0.4509], ["Ga", 0.3333, 0.5, 0.4509], ["Ga", 0.5, 0.8333, 0.4509], ["Ga", 0.5, 0.3333, 0.4509], ["Ga", 0.6667, 0.6667, 0.4509], ["Ga", 0.8333, 1.0, 0.4509], ["Ga", 0.6667, 0.1667, 0.4509], ["Ga", 0.8333, 0.5, 0.4509], ["Ga", 0.0, 0.8333, 0.4509], ["Ga", 1.0, 0.3333, 0.4509], ["N", 0.0, 0.5, 0.4366], ["N", 0.1667, 0.8333, 0.4366], ["N", 0.0, 0.0, 0.4366], ["N", 0.1667, 0.3333, 0.4366], ["N", 0.3333, 0.6667, 0.4366], ["N", 0.3333, 0.1667, 0.4366], ["N", 0.5, 0.5, 0.4366], ["N", 0.6667, 0.8333, 0.4366], ["N", 0.5, 0.0, 0.4366], ["N", 0.6667, 0.3333, 0.4366], ["N", 0.8333, 0.6667, 0.4366], ["N", 0.8333, 0.1667, 0.4366], ["Ga", 0.0, 0.5, 0.3931], ["Ga", 0.1667, 0.8333, 0.3931], ["Ga", 0.0, 0.0, 0.3931], ["Ga", 0.1667, 0.3333, 0.3931], ["Ga", 0.3333, 0.6667, 0.3931], ["Ga", 0.3333, 0.1667, 0.3931], ["Ga", 0.5, 0.5, 0.3931], ["Ga", 0.6667, 0.8333, 0.3931], ["Ga", 0.5, 0.0, 0.3931], ["Ga", 0.6667, 0.3333, 0.3931], ["Ga", 0.8333, 0.6667, 0.3931], ["Ga", 0.8333, 0.1667, 0.3931], ["N", 0.1667, 0.6667, 0.3788], ["N", 0.3333, 1.0, 0.3788], ["N", 0.1667, 0.1667, 0.3788], ["N", 0.3333, 0.5, 0.3788], ["N", 0.5, 0.8333, 0.3788], ["N", 0.5, 0.3333, 0.3788], ["N", 0.6667, 0.6667, 0.3788], ["N", 0.8333, 1.0, 0.3788], ["N", 0.6667, 0.1667, 0.3788], ["N", 0.8333, 0.5, 0.3788], ["N", 0.0, 0.8333, 0.3788], ["N", 1.0, 0.3333, 0.3788], ["H", 0.3333, 1.0, 0.3562], ["H", 0.1667, 0.1667, 0.3562], ["H", 0.3333, 0.5, 0.3562], ["H", 0.5, 0.8333, 0.3562], ["H", 0.6667, 0.6667, 0.3562], ["H", 0.6667, 0.1667, 0.3562], ["H", 0.8333, 0.5, 0.3562], ["H", 0.0, 0.8333, 0.3562], ["H", 1.0, 0.3333, 0.3562], ["Ga", 0.003, 0.5054, 0.0003], ["Ga", 0.1769, 0.8396, 0.9966], ["Ga", 0.0075, 0.0023, 0.9992], ["Ga", 0.1711, 0.337, 0.0031], ["Ga", 0.3357, 0.6689, 0.0001], ["Ga", 0.3391, 0.1713, 0.0024], ["Ga", 0.5005, 0.5015, 0.9992], ["Ga", 0.667, 0.8293, 0.9991], ["Ga", 0.5063, 0.0054, 0.9986], ["Ga", 0.6764, 0.3373, 0.9976], ["Ga", 0.8381, 0.6714, 0.9995], ["Ga", 0.8424, 0.1694, 0.0039], ["N", 0.1714, 0.6724, 0.0137], ["N", 0.3398, 0.0034, 0.0137], ["N", 0.1709, 0.1681, 0.0157], ["N", 0.3375, 0.5044, 0.0153], ["N", 0.5039, 0.8378, 0.0133], ["N", 0.5096, 0.3393, 0.0135], ["N", 0.6683, 0.6653, 0.0141], ["N", 0.836, 0.9953, 0.0141], ["N", 0.6727, 0.1701, 0.014], ["N", 0.8368, 0.504, 0.0142], ["N", 0.0092, 0.837, 0.0128], ["N", 0.006, 0.3413, 0.0156], ["Ga", 0.1673, 0.6679, 0.0572], ["Ga", 0.3337, 0.9993, 0.0573], ["Ga", 0.1667, 0.1661, 0.0584], ["Ga", 0.3344, 0.5011, 0.0581], ["Ga", 0.5008, 0.8344, 0.0571], ["Ga", 0.5024, 0.3353, 0.0572], ["Ga", 0.6668, 0.6662, 0.0573], ["Ga", 0.8334, 0.9979, 0.0576], ["Ga", 0.6664, 0.1674, 0.0575], ["Ga", 0.8333, 0.5003, 0.0573], ["Ga", 0.0019, 0.8339, 0.0567], ["Ga", 0.0011, 0.3355, 0.0586], ["N", 0.0, 0.5, 0.072], ["N", 0.1667, 0.8333, 0.072], ["N", 0.0, 0.0, 0.072], ["N", 0.1667, 0.3333, 0.072], ["N", 0.3333, 0.6667, 0.072], ["N", 0.3333, 0.1667, 0.072], ["N", 0.5, 0.5, 0.072], ["N", 0.6667, 0.8333, 0.072], ["N", 0.5, 0.0, 0.072], ["N", 0.6667, 0.3333, 0.072], ["N", 0.8333, 0.6667, 0.072], ["N", 0.8333, 0.1667, 0.072], ["Ga", 0.0, 0.5, 0.1156], ["Ga", 0.1667, 0.8333, 0.1156], ["Ga", 0.0, 0.0, 0.1156], ["Ga", 0.1667, 0.3333, 0.1156], ["Ga", 0.3333, 0.6667, 0.1156], ["Ga", 0.3333, 0.1667, 0.1156], ["Ga", 0.5, 0.5, 0.1156], ["Ga", 0.6667, 0.8333, 0.1156], ["Ga", 0.5, 0.0, 0.1156], ["Ga", 0.6667, 0.3333, 0.1156], ["Ga", 0.8333, 0.6667, 0.1156], ["Ga", 0.8333, 0.1667, 0.1156], ["N", 0.1667, 0.6667, 0.1298], ["N", 0.3333, 1.0, 0.1298], ["N", 0.1667, 0.1667, 0.1298], ["N", 0.3333, 0.5, 0.1298], ["N", 0.5, 0.8333, 0.1298], ["N", 0.5, 0.3333, 0.1298], ["N", 0.6667, 0.6667, 0.1298], ["N", 0.8333, 1.0, 0.1298], ["N", 0.6667, 0.1667, 0.1298], ["N", 0.8333, 0.5, 0.1298], ["N", 0.0, 0.8333, 0.1298], ["N", 1.0, 0.3333, 0.1298], ["Ga", 0.1667, 0.6667, 0.1733], ["Ga", 0.3333, 1.0, 0.1733], ["Ga", 0.1667, 0.1667, 0.1733], ["Ga", 0.3333, 0.5, 0.1733], ["Ga", 0.5, 0.8333, 0.1733], ["Ga", 0.5, 0.3333, 0.1733], ["Ga", 0.6667, 0.6667, 0.1733], ["Ga", 0.8333, 1.0, 0.1733], ["Ga", 0.6667, 0.1667, 0.1733], ["Ga", 0.8333, 0.5, 0.1733], ["Ga", 0.0, 0.8333, 0.1733], ["Ga", 1.0, 0.3333, 0.1733], ["N", 0.0, 0.5, 0.1876], ["N", 0.1667, 0.8333, 0.1876], ["N", 0.0, 0.0, 0.1876], ["N", 0.1667, 0.3333, 0.1876], ["N", 0.3333, 0.6667, 0.1876], ["N", 0.3333, 0.1667, 0.1876], ["N", 0.5, 0.5, 0.1876], ["N", 0.6667, 0.8333, 0.1876], ["N", 0.5, 0.0, 0.1876], ["N", 0.6667, 0.3333, 0.1876], ["N", 0.8333, 0.6667, 0.1876], ["N", 0.8333, 0.1667, 0.1876], ["Ga", 0.0, 0.5, 0.2311], ["Ga", 0.1667, 0.8333, 0.2311], ["Ga", 0.0, 0.0, 0.2311], ["Ga", 0.1667, 0.3333, 0.2311], ["Ga", 0.3333, 0.6667, 0.2311], ["Ga", 0.3333, 0.1667, 0.2311], ["Ga", 0.5, 0.5, 0.2311], ["Ga", 0.6667, 0.8333, 0.2311], ["Ga", 0.5, 0.0, 0.2311], ["Ga", 0.6667, 0.3333, 0.2311], ["Ga", 0.8333, 0.6667, 0.2311], ["Ga", 0.8333, 0.1667, 0.2311], ["N", 0.1667, 0.6667, 0.2454], ["N", 0.3333, 1.0, 0.2454], ["N", 0.1667, 0.1667, 0.2454], ["N", 0.3333, 0.5, 0.2454], ["N", 0.5, 0.8333, 0.2454], ["N", 0.5, 0.3333, 0.2454], ["N", 0.6667, 0.6667, 0.2454], ["N", 0.8333, 1.0, 0.2454], ["N", 0.6667, 0.1667, 0.2454], ["N", 0.8333, 0.5, 0.2454], ["N", 0.0, 0.8333, 0.2454], ["N", 1.0, 0.3333, 0.2454], ["H", 0.3333, 1.0, 0.2681], ["H", 0.1667, 0.1667, 0.2681], ["H", 0.3333, 0.5, 0.2681], ["H", 0.5, 0.8333, 0.2681], ["H", 0.6667, 0.6667, 0.2681], ["H", 0.6667, 0.1667, 0.2681], ["H", 0.8333, 0.5, 0.2681], ["H", 0.0, 0.8333, 0.2681], ["H", 1.0, 0.3333, 0.2681], ["O", 0.5649, 0.08, 0.8019], ["O", 0.0279, 0.1954, 0.9163], ["Be", 0.9924, 0.3061, 0.7854], ["Be", 0.0124, 0.2096, 0.6781], ["Be", 0.2383, 0.8064, 0.7898], ["O", 0.7621, 0.4717, 0.8172], ["O", 0.2793, 0.1984, 0.7689], ["O", 0.5019, 0.6465, 0.7074], ["O", 0.9278, 0.0614, 0.8657], ["O", 0.3162, 0.9544, 0.7736], ["Hf", 0.0402, 0.0801, 0.7806], ["O", 0.0682, 0.1692, 0.7069], ["Hf", 0.6327, 0.8663, 0.846], ["O", 0.0708, 0.2677, 0.7606], ["O", 0.8735, 0.603, 0.7478], ["O", 0.6608, 0.8519, 0.6624], ["O", 0.3027, 0.7723, 0.817], ["O", 0.0151, 0.8432, 0.7038], ["O", 0.7964, 0.3675, 0.7181], ["O", 0.0868, 0.6353, 0.8531], ["O", 0.7258, 0.793, 0.8711], ["Hf", 0.0551, 0.7586, 0.7401], ["O", 0.2807, 0.0794, 0.7238], ["O", 0.4055, 0.8689, 0.7094], ["O", 0.6009, 0.1546, 0.9058], ["Be", 0.4737, 0.0606, 0.7754], ["Be", 0.2453, 0.0334, 0.7589], ["O", 0.879, 0.1729, 0.964], ["O", 0.687, 0.5761, 0.9142], ["Hf", 0.9418, 0.8772, 0.8599], ["Be", 0.6781, 0.5108, 0.6771], ["O", 0.7874, 0.8601, 0.7046], ["Be", 0.6295, 0.769, 0.6918], ["O", 0.631, 0.9172, 0.7375], ["O", 0.3347, 0.2098, 0.8571], ["Hf", 0.8328, 0.5282, 0.9335], ["Hf", 0.3135, 0.3207, 0.9365], ["O", 0.7666, 0.0654, 0.8231], ["Be", 0.7263, 0.2693, 0.747], ["O", 0.3228, 0.3924, 0.8943], ["O", 0.7987, 0.6677, 0.6655], ["Be", 0.8794, 0.8029, 0.6853], ["Be", 0.1907, 0.4648, 0.6796], ["O", 0.1456, 0.9196, 0.8599], ["Be", 0.9734, 0.6316, 0.8743], ["O", 0.8527, 0.993, 0.7622], ["O", 0.2171, 0.8511, 0.9554], ["Hf", 0.1739, 0.6689, 0.9342], ["Be", 0.6196, 0.4396, 0.8948], ["O", 0.2959, 0.742, 0.8952], ["Be", 0.1865, 0.3662, 0.8216], ["O", 0.3217, 0.4294, 0.8014], ["O", 0.7629, 0.4382, 0.8866], ["Be", 0.813, 0.9686, 0.6729], ["O", 0.3339, 0.662, 0.9587], ["Be", 0.4078, 0.3281, 0.8808], ["O", 0.0092, 0.6525, 0.9081], ["Be", 0.5376, 0.974, 0.7257], ["O", 0.4599, 0.677, 0.8487], ["Be", 0.4691, 0.6539, 0.9476], ["O", 0.4785, 0.3036, 0.9105], ["Be", 0.7404, 0.4701, 0.7321], ["O", 0.6853, 0.3763, 0.7647], ["Hf", 0.3291, 0.6626, 0.7212], ["O", 0.1359, 0.3308, 0.6619], ["Be", 0.3972, 0.3216, 0.6799], ["Hf", 0.6897, 0.0232, 0.7782], ["O", 0.4506, 0.4946, 0.9585], ["O", 0.7147, 0.3448, 0.9569], ["O", 0.2654, 0.619, 0.668], ["O", 0.9505, 0.9658, 0.8179], ["Be", 0.0194, 0.3308, 0.9098], ["O", 0.7082, 0.3887, 0.6652], ["Be", 0.7407, 0.2871, 0.8849], ["Be", 0.0972, 0.5261, 0.8343], ["O", 0.0845, 0.6996, 0.7815], ["O", 0.6581, 0.5171, 0.7119], ["O", 0.1482, 0.4824, 0.9104], ["Be", 0.1161, 0.3057, 0.7288], ["Hf", 0.1401, 0.0445, 0.6923], ["O", 0.0472, 0.2279, 0.8143], ["Be", 0.8362, 0.4137, 0.6852], ["O", 0.5309, 0.0421, 0.9572], ["O", 0.4853, 0.3177, 0.8062], ["Hf", 0.3818, 0.6441, 0.8061], ["O", 0.0062, 0.5375, 0.9595], ["Be", 0.3622, 0.9104, 0.6795], ["O", 0.4814, 0.0268, 0.6637], ["Be", 0.0687, 0.9973, 0.9277], ["Hf", 0.276, 0.8334, 0.8595], ["Be", 0.1319, 0.6593, 0.6792], ["O", 0.2041, 0.8236, 0.6656], ["O", 0.1613, 0.3083, 0.9628], ["O", 0.5139, 0.9422, 0.8587], ["O", 0.8617, 0.1309, 0.6664], ["Hf", 0.729, 0.1312, 0.9344], ["O", 0.8695, 0.6685, 0.8576], ["Hf", 0.897, 0.5005, 0.7851], ["Be", 0.9121, 0.0587, 0.8997], ["O", 0.5788, 0.1025, 0.7475], ["Be", 0.2575, 0.0692, 0.8766], ["O", 0.3393, 0.6701, 0.764], ["O", 0.9882, 0.5139, 0.6681], ["O", 0.2078, 0.4856, 0.8432], ["Be", 0.4692, 0.3075, 0.84], ["O", 0.8329, 0.2586, 0.773], ["O", 0.5817, 0.8189, 0.8009], ["O", 0.2183, 0.0846, 0.9128], ["Be", 0.7684, 0.9162, 0.7343], ["O", 0.1893, 0.4511, 0.7137], ["O", 0.8395, 0.6788, 0.9588], ["Be", 0.3349, 0.2315, 0.7352], ["O", 0.6274, 0.7779, 0.9592], ["O", 0.2987, 0.1771, 0.6644], ["O", 0.0324, 0.4516, 0.8035], ["Be", 0.0179, 0.1733, 0.9512], ["Be", 0.66, 0.125, 0.8295], ["O", 0.3599, 0.1917, 0.9614], ["O", 0.1439, 0.6739, 0.7151], ["O", 0.5082, 0.4615, 0.6651], ["Be", 0.7402, 0.512, 0.8529], ["Be", 0.6334, 0.3802, 0.7963], ["O", 0.9394, 0.9079, 0.9068], ["O", 0.4973, 0.6716, 0.912], ["Hf", 0.4153, 0.1014, 0.9282], ["O", 0.5639, 0.4348, 0.8608], ["O", 0.3883, 0.3511, 0.7136], ["O", 0.3735, 0.0229, 0.884], ["Be", 0.9279, 0.0979, 0.8333], ["O", 0.8624, 0.2899, 0.9059], ["O", 0.0819, 0.9416, 0.7612], ["Be", 0.5158, 0.5097, 0.7091], ["Hf", 0.3278, 0.571, 0.885], ["O", 0.0249, 0.0315, 0.9585], ["O", 0.7525, 0.9867, 0.9137], ["Be", 0.3626, 0.3208, 0.7916], ["Be", 0.5378, 0.0834, 0.8743], ["O", 0.6592, 0.21, 0.855], ["Hf", 0.7152, 0.7689, 0.9191], ["O", 0.961, 0.964, 0.6628]]}, "definitions": "The barrier for holes is the channel's valence edge less the insulator's, and that for electrons is the insulator's conduction edge less the channel's. By our own rule, the glass's valence edge passes over one filled level for every 20 anions, which in oxides usually puts it 0.2 to 0.7 eV under the highest, and with nitrogen can put it further. Its conduction edge passes over up to as many empty levels that are spread over fewer than ten atoms.", "run_times": ["r²SCAN and HSE06 on the channel's crystal (4 atoms): 11 s on 16 vCPUs (Intel Xeon).", "melt, quench and vibrations of the glass with PET-MAD, 6 runs (124 atoms): 1,548 to 3,564 s each on 4 vCPUs (AMD EPYC, Intel Xeon).", "r²SCAN relaxation of the glass in the DFT code, 6 runs (124 atoms): 141 to 421 s each on 16 vCPUs (AMD EPYC, Intel Xeon).", "levels of the glass in the DFT code, once with HSE06 and twice with dielectric-dependent PBE0, 6 runs (124 atoms): 295 to 444 s each on 16 vCPUs (AMD EPYC).", "melt and quench of the insulator on the channel with PET-MAD, 10 runs (308 atoms): 1,004 to 3,912 s each on 16 vCPUs (AMD EPYC, Intel Xeon).", "r²SCAN relaxation of the stack in the DFT code, 10 runs (398 atoms): 371 to 1,036 s each on 16 vCPUs (AMD EPYC, Intel Xeon)."]}